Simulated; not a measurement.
{"formula": "CeFe4P12", "space_group": "Im-3", "property": "relaxed structure and ground state", "method": {"name": "r²SCAN", "program": "dft", "in_general": "The crystal is relaxed with density functional theory in a plane-wave PAW code, using r²SCAN, a meta-GGA functional, with spin. DFT starts from a learned potential's guess (PET-MAD or PET-OMat) where that lies near the starting structure, and from the starting structure too where the guess goes far. A few collinear magnetic orders are tried wherever a moment survives, and the relaxation keeps the starting symmetry unless such an order lowers it. All this is at 0 K, for perfectly ordered crystals, without zero-point energy, spin–orbit coupling, a Hubbard U or long-range dispersion forces.", "caveats": ["r²SCAN puts the magnetic metals Cr, Fe and Co too low in energy beside many of their compounds, so one that has been made can seem unstable, most of all where that element is among its competing phases. In our tests, the formation energies of CoSb, Co₂P, Zr₂Co, HfCo₂, FeGe, FeSi and Cr₃Si lay about 0.1 to 0.2 eV per atom above measured ones, but those of Pt's alloys with Cr or Fe (CrPt₃, FePt, FePt₃ and Fe₃Pt) lay about as far below."]}, "notes": ["r²SCAN leaves the 4f electron of trivalent Ce at the Fermi level, which can make an insulator a metal. A partly filled 4f shell has several states in r²SCAN, and a calculation can end in one that is up to 0.1 eV per atom above the lowest. r²SCAN puts the magnetic metals Cr, Fe and Co too low in energy beside many of their compounds, so one that has been made can seem unstable, most of all where that element is among its competing phases. In our tests, the formation energies of CoSb, Co₂P, Zr₂Co, HfCo₂, FeGe, FeSi and Cr₃Si lay about 0.1 to 0.2 eV per atom above measured ones, but those of Pt's alloys with Cr or Fe (CrPt₃, FePt, FePt₃ and Fe₃Pt) lay about as far below."], "values": {"volume_Å3_per_atom": 13.75, "density_g_per_cm3": 5.22, "formation_energy_eV_per_atom": -0.596, "cohesive_energy_eV_per_atom": 4.32, "band_gap_eV": 0.55, "least_direct_gap_eV": 0.6, "magnetic_order": "none"}, "structure": {"cell": {"a": 7.761}, "sites": [["Ce", "2a", 0, 0, 0], ["Fe", "8c", 0.25, 0.25, 0.25], ["P", "24g", 0, 0.151, 0.3513]], "relaxed_in": "r²SCAN", "starting_structure": "a calculated one from the Materials Project", "before_relaxation": {"space_group": "Im-3", "cell": {"a": 7.751}, "sites": [["Ce", "2a", 0, 0, 0], ["Fe", "8c", 0.25, 0.25, 0.25], ["P", "24g", 0, 0.1509, 0.3515]]}}, "notes_on_the_results": {"notes": ["Relaxed CeFe₄P₁₂: space group Im-3, 17 atoms in the primitive cell, 13.75 Å³ per atom, 5.22 g/cm³", "Neighbours: Ce has 12 P at 2.97 Å and 8 Fe at 3.36 Å [distorted CeP₁₂ icosahedron]. Fe has 6 P at 2.23 Å and 2 Ce at 3.36 Å [FeP₆ octahedron, angles 83 to 97°]. P has 2 Fe at 2.23 Å, 2 P at 2.31 and 2.34 Å and 1 Ce at 2.97 Å. The shortest Fe–Fe distance is 3.88 Å.", "Formation energy: −0.596 eV per atom, from fcc Ce (space group Fm-3m), ferromagnetic bcc Fe (space group Im-3m) and black P (space group Cmce; measured enthalpies usually start from red P or else from white P, which lies higher).", "Magnetism: no moments survive from a start with parallel spins.", "Band gap (r²SCAN): 0.55 eV, indirect, from Γ to a point near k = (0.46, 0, 0.32). The least direct gap is 0.60 eV, at Γ. Here k is in the reciprocal axes of the conventional cell."]}, "run_times": {"this_calculation": ["r²SCAN single point, 2 runs (17 atoms): 23 s (6×6×6 k-mesh) and 58 s (4×4×4 k-mesh, spin-polarised) on 4 vCPUs (AMD EPYC).", "r²SCAN relaxation (17 atoms, 5×5×5 k-mesh, 4 steps): 13 s on 16 vCPUs (AMD EPYC).", "r²SCAN single point with band energies, 3 runs (17 atoms, 5×5×5 k-mesh): from 18 s (bands at 35 k-points) to 19 s (bands at 19 k-points) on 4 vCPUs (AMD EPYC), summing to 55 s.", "Together these used 13 vCPU-minutes."]}}